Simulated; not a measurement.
{"material": "amorphous Al₆₆Na₃₄ oxide", "family": "silicate glasses and oxynitrides", "design": {"base": "Al", "second": "Na", "second_percent": 34, "third": null, "third_percent": 0, "fourth": null, "fourth_percent": 0, "nitrogen": 0}, "nominal_atomic_percent": {"Al": 30.56, "Na": 15.74, "O": 53.7}, "method": "One cell of this glass, which learned potentials quenched from the melt and DFT then relaxed. One cell's values scatter about the glass's. Springs kept the hot anions from pairing. So fast a quench leaves more disorder than a real glass has, and the composition may really crystallise or unmix. VASP then calculated the cells in r²SCAN+rVV10 at one k-point, without spin. A cell counts as relaxed if no force is over 0.15 eV/Å. A learned potential proposes how the ions follow a strain or a field, and directions in which it slides are pinned. That can leave one cell's modulus a fifth too high. The moduli are Voigt's averages, an upper bound. Neighbours are counted within 1.32 times the cation's usual distance to its three nearest anions, and their means are over the cations. The mean bond length averages each kind of bond's median. The formation energy is from the elements' crystals and molecules, whose runs had their own cutoff and k-meshes, with no correction. The electrons' responses are plain r²SCAN's. The spectrum is of independent electrons on a finer mesh, with the empty bands raised by HSE06's shift. Tauc's line is fitted where α is 30,000 to 200,000 per cm, and no gap is given where it ends well below the cells' lowest transitions. The index is at 633 nm, from ε∞ in a finite field, with that spectrum's dispersion.", "check_against_measurements": {"summary": "Against measurements on dense films and bulk glasses of oxides and oxynitrides, this method's mean error, and its root-mean-square error in a change, were: density 1% low and 5% (45 cases); Young's modulus 18% low and 21% (29 cases); index 1% high and 3% (34 cases); dielectric constant κ 3% low and 37% (76 cases); Tauc gap 13% low and 23% (31 cases, and 1 with no value). Over amorphous materials of all sorts, they were 1% high and 2% for 50 bond lengths, and 1% high and 13% for 53 coordination numbers. No formation energy or thermal conductivity was compared.", "properties": {"density": {"bar": "met", "least_change_taken_as_resolved": "12%"}, "Young's modulus": {"bar": "missed, with an error in a change of 21% (23% among films), against a bar of 11% and 64% for predicting no change", "least_change_taken_as_resolved": "26%"}, "refractive index": {"bar": "missed, with an error in a change of 4.1% among films, against a bar of 3.5% and 19% for predicting no change", "least_change_taken_as_resolved": "7%"}, "dielectric constant κ": {"bar": "missed, with an error in a change of 37% (45% among films), against a bar of 15% and 90% for predicting no change", "least_change_taken_as_resolved": "45%"}, "Tauc gap": {"bar": "missed, with an error in a change of 23%, against a bar of 9% and 39% for predicting no change", "least_change_taken_as_resolved": "26%"}, "mean bond length": {"bar": "missed, with an error in a change of 2.7% among films, against a bar of 2% and 22% for predicting no change", "least_change_taken_as_resolved": "4%"}, "mean coordination number": {"bar": "missed, with an error in a change of 13% (15% among films), against a bar of 10% and 69% for predicting no change", "least_change_taken_as_resolved": "17%"}}}, "atoms_in_the_cell": {"Al": 30, "Na": 16, "O": 53}, "density_g_per_cm3": 2.693, "youngs_modulus_gpa": 89.16, "mean_coordination": 4.457, "mean_bond_length_angstrom": 2.021, "formation_energy_ev_per_atom": -2.938, "static_dielectric_constant": 6.779, "refractive_index": 1.581, "tauc_gap_ev": 5.179, "bulk_modulus_gpa": 68.853, "shear_modulus_gpa": 34.715, "electronic_dielectric_constant": 2.459, "hse06_gap_between_levels_at_gamma_ev": 5.123, "failures": [], "structure_from_the_learned_potential": {"cubic_cell_side_angstrom": 10.77, "positions_angstrom": {"Al": [[10.025, 8.485, 7.765], [8.467, 4.371, 8.226], [8.21, 10.339, 7.295], [7.099, 7.209, 7.501], [0.014, 6.289, 9.86], [2.826, 2.017, 7.505], [3.006, 6.665, 3.671], [8.664, 0.346, 1.444], [5.348, 7.534, 4.834], [8.192, 1.731, 9.627], [1.504, 4.298, 4.135], [0.062, 2.48, 8.06], [0.49, 1.534, 3.135], [6.624, 6.281, 2.008], [6.268, 3.388, 3.906], [0.189, 6.872, 5.007], [3.211, 2.399, 10.403], [4.071, 4.824, 6.132], [0.348, 0.224, 5.971], [8.372, 0.876, 4.384], [3.83, 1.16, 2.432], [4.074, 2.523, 5.106], [0.375, 1.243, 0.075], [5.113, 7.518, 10.329], [2.809, 4.566, 8.635], [2.557, 8.81, 5.708], [2.767, 7.224, 8.418], [4.905, 8.758, 2.179], [10.55, 9.251, 0.046], [9.927, 7.052, 1.969]], "Na": [[2.7, 10.012, 9.322], [4.975, 9.292, 7.375], [5.456, 10.717, 4.68], [5.747, 0.232, 0.267], [0.267, 5.208, 7.29], [5.664, 4.965, 9.056], [5.932, 2.199, 7.479], [8.111, 8.566, 4.147], [9.481, 3.705, 4.945], [2.093, 7.133, 0.844], [7.742, 8.227, 10.387], [4.106, 4.674, 1.538], [1.71, 9.475, 2.915], [6.215, 3.154, 0.71], [1.095, 4.153, 1.35], [8.788, 4.628, 0.475]], "O": [[4.827, 2.206, 3.553], [4.63, 10.401, 2.586], [8.244, 6.708, 1.501], [7.39, 5.505, 7.502], [5.626, 8.824, 0.584], [4.246, 8.85, 5.194], [6.391, 4.631, 2.675], [9.526, 3.325, 7.26], [1.594, 2.409, 0.242], [1.518, 3.43, 8.269], [2.575, 8.634, 7.452], [8.24, 8.589, 7.868], [10.014, 1.837, 9.543], [2.833, 3.762, 5.16], [3.564, 5.909, 7.532], [3.418, 1.329, 9.02], [3.457, 7.796, 2.434], [10.298, 1.112, 1.67], [10.205, 0.975, 4.589], [1.088, 1.389, 7.06], [8.079, 10.642, 2.993], [3.875, 1.232, 6.213], [10.752, 5.93, 0.803], [0.937, 10.447, 10.416], [10.511, 8.041, 9.447], [5.957, 7.536, 8.799], [0.444, 5.167, 5.164], [3.903, 3.548, 7.5], [2.16, 1.049, 2.946], [6.025, 7.634, 3.145], [1.592, 6.021, 9.08], [7.628, 10.746, 5.713], [7.694, 1.5, 0.53], [6.631, 7.711, 5.92], [9.579, 5.308, 9.177], [5.422, 3.735, 5.455], [3.443, 7.776, 9.919], [4.283, 6.121, 4.827], [7.495, 3.35, 9.315], [1.859, 7.464, 4.731], [5.627, 6.12, 0.531], [8.966, 9.918, 0.217], [10.546, 7.367, 6.616], [2.329, 5.27, 2.895], [4.293, 1.918, 0.921], [7.489, 0.619, 8.47], [7.706, 2.482, 4.206], [3.615, 4.125, 10.131], [10.015, 10.19, 7.152], [1.467, 10.012, 5.181], [0.182, 8.413, 1.497], [0.437, 3.237, 3.31], [9.884, 7.162, 3.699]]}}, "structure_relaxed_by_dft": {"cubic_cell_side_angstrom": 10.769, "positions_angstrom": {"Al": [[10.021, 8.486, 7.769], [8.467, 4.365, 8.217], [8.206, 10.336, 7.296], [7.102, 7.204, 7.501], [0.012, 6.285, 9.856], [2.827, 2.016, 7.511], [3.003, 6.666, 3.664], [8.667, 0.344, 1.447], [5.345, 7.537, 4.826], [8.194, 1.733, 9.632], [1.495, 4.298, 4.128], [0.065, 2.481, 8.065], [0.489, 1.53, 3.139], [6.624, 6.276, 2.009], [6.264, 3.381, 3.912], [0.187, 6.878, 5.009], [3.216, 2.411, 10.413], [4.071, 4.831, 6.127], [0.347, 0.226, 5.975], [8.37, 0.869, 4.387], [3.832, 1.168, 2.437], [4.069, 2.525, 5.114], [0.382, 1.244, 0.08], [5.11, 7.508, 10.329], [2.807, 4.571, 8.629], [2.556, 8.816, 5.695], [2.761, 7.229, 8.412], [4.908, 8.753, 2.169], [10.559, 9.25, 0.046], [9.925, 7.058, 1.97]], "Na": [[2.715, 10.017, 9.315], [4.975, 9.24, 7.354], [5.445, 10.728, 4.674], [5.752, 0.238, 0.321], [0.265, 5.205, 7.282], [5.666, 4.962, 9.05], [5.905, 2.194, 7.509], [8.11, 8.577, 4.165], [9.491, 3.682, 4.952], [2.089, 7.106, 0.848], [7.74, 8.235, 10.379], [4.115, 4.659, 1.548], [1.718, 9.473, 2.906], [6.225, 3.173, 0.705], [1.081, 4.153, 1.352], [8.795, 4.632, 0.467]], "O": [[4.833, 2.191, 3.567], [4.626, 10.402, 2.559], [8.242, 6.707, 1.497], [7.402, 5.504, 7.488], [5.635, 8.816, 0.578], [4.238, 8.853, 5.168], [6.383, 4.628, 2.68], [9.528, 3.315, 7.256], [1.596, 2.414, 0.244], [1.516, 3.439, 8.257], [2.591, 8.641, 7.44], [8.236, 8.586, 7.874], [10.017, 1.841, 9.551], [2.827, 3.765, 5.155], [3.553, 5.913, 7.522], [3.427, 1.343, 9.032], [3.46, 7.792, 2.424], [10.303, 1.107, 1.673], [10.203, 0.982, 4.595], [1.093, 1.381, 7.073], [8.082, 10.634, 2.995], [3.872, 1.232, 6.223], [10.746, 5.932, 0.801], [0.945, 10.448, 10.413], [10.506, 8.038, 9.448], [5.955, 7.51, 8.799], [0.438, 5.172, 5.157], [3.903, 3.553, 7.494], [2.163, 1.054, 2.95], [6.026, 7.633, 3.142], [1.589, 6.024, 9.073], [7.626, 10.734, 5.71], [7.698, 1.504, 0.536], [6.61, 7.73, 5.934], [9.587, 5.295, 9.167], [5.416, 3.739, 5.452], [3.442, 7.776, 9.914], [4.277, 6.125, 4.825], [7.493, 3.351, 9.315], [1.857, 7.466, 4.725], [5.625, 6.111, 0.537], [8.974, 9.92, 0.216], [10.545, 7.366, 6.621], [2.322, 5.271, 2.888], [4.3, 1.946, 0.937], [7.497, 0.627, 8.468], [7.705, 2.475, 4.208], [3.614, 4.135, 10.129], [10.012, 10.186, 7.148], [1.457, 10.011, 5.171], [0.198, 8.409, 1.494], [0.427, 3.234, 3.307], [9.879, 7.177, 3.702]]}}, "run_times": ["melt and quench on the learned potential PET-MAD-S 1.6 (with VASP's single points, to correct its pressure), 6 runs (99 to 100 atoms): 2,953 to 6,864 s each on 4 vCPUs (AMD EPYC, Intel Xeon).", "r²SCAN+rVV10 relaxation in VASP, 6 runs (99 to 100 atoms): 349 to 703 s each on 16 vCPUs (AMD EPYC, Intel Xeon).", "r²SCAN response to a field in VASP, 4 runs (99 to 100 atoms): 494 to 1,934 s each on 16 vCPUs (AMD EPYC, Intel Xeon).", "r²SCAN+rVV10 force constants in VASP, 4 runs (99 to 100 atoms): 808 to 1,168 s each on 16 vCPUs (AMD EPYC, Intel Xeon).", "r²SCAN+rVV10 elastic constants in VASP, 6 runs (99 to 100 atoms): 1,316 to 2,178 s each on 16 vCPUs (AMD EPYC, Intel Xeon).", "HSE06 levels in VASP, 4 runs (99 to 100 atoms): 117 to 137 s each on 16 vCPUs (AMD EPYC, Intel Xeon).", "r²SCAN optical spectrum in VASP, 4 runs (99 to 100 atoms): 408 to 636 s each on 16 vCPUs (AMD EPYC, Intel Xeon)."]}